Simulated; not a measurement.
{"formula": "V4Ir5Al", "space_group": "P4/mmm", "property": "relaxed structure and formation energy", "method": {"name": "r²SCAN", "program": "dft", "known_error": "On magnetic metals in our tests, it missed measured formation enthalpies by 0.08 eV per atom and volumes by 2% on average. Its competing phases and elements may have used any of our builds. Put on one zero, their energies agreed within 0.13 meV per atom in nine of ten, but about one magnetic run in fifty ended in another state."}, "notes": ["A learned potential took the relaxation's first steps, and DFT finished it. No distortion of lower symmetry was looked for, except any that an order of spins or orbitals brings, so the crystal may be unstable against one.", "The values with spin–orbit coupling rest on a further run, with no atom moved and the spins started along c. All the others leave it out.", "The hull is built from a list of measured and predicted phases of these elements, in the same method. Most of those were relaxed by a learned potential and then loosely by DFT, which in a few left the potential's cell as it was.", "In our tests the cohesive energies of 22 transition metals missed by 0.4 eV per atom on average, and a compound carries its elements' errors in proportion.", "The states at the Fermi level are averaged over about 0.1 eV.", "A label such as V1 counts that element's sites, in the structure's order.", "The formation energy is relative to bcc V, fcc Ir and fcc Al.", "Our list of phases has no other structure of this formula, so none was compared.", "r²SCAN can give a metal moments that are too large, or that the real one lacks, and can choose the wrong order."], "caution": "Some of these results are doubtful; see the notes after them.", "structure": {"cell": {"a": 2.787, "c": 17.642}, "sites": [["V", "2g", 0, 0, 0.1015], ["V", "2g", 0, 0, 0.3053], ["Ir", "1c", 0.5, 0.5, 0], ["Ir", "2h", 0.5, 0.5, 0.2023], ["Ir", "2h", 0.5, 0.5, 0.4045], ["Al", "1b", 0, 0, 0.5]], "relaxed_in": "r²SCAN", "before_relaxation": {"source": "a calculated one from the Alexandria database", "space_group": "P4/mmm", "cell": {"a": 2.781, "c": 17.997}, "sites": [["V", "2g", 0, 0, 0.1014], ["V", "2g", 0, 0, 0.3045], ["Ir", "1c", 0.5, 0.5, 0], ["Ir", "2h", 0.5, 0.5, 0.2017], ["Ir", "2h", 0.5, 0.5, 0.4035], ["Al", "1b", 0, 0, 0.5]]}}, "values": {"formation_energy_eV_per_atom": -0.656, "energy_above_hull_meV_per_atom": 36, "cohesive_energy_eV_per_atom": 6.45, "band_gap_eV": 0.0, "states_at_fermi_level_per_eV_per_atom": 0.62, "unenhanced_sommerfeld_coefficient_mJ_per_K2_per_mol_of_atoms": 1.46, "density_g_per_cm3": 14.45, "volume_Å3_per_atom": 13.7, "magnetic_order": "antiferromagnetic", "kind_of_order_is_decided_in_this_method": true, "net_moment_μB_per_formula_unit": 0.0, "formation_energy_with_spin_orbit_eV_per_atom": -0.648, "band_gap_with_spin_orbit_eV": 0.0, "states_at_fermi_level_with_spin_orbit_per_eV_per_atom": 0.64, "dimensions_of_bonding": 3, "is_polar": false, "nearest_neighbours_Å": {"Ir–Al": 2.59, "V–Ir": 2.64}, "neighbours": {"V1": "8 Ir (4 at 2.65 and 4 at 2.66 Å) and 4 V at 2.79 Å [cuboctahedron]", "V2": "8 Ir (4 at 2.64 and 4 at 2.68 Å) and 4 V at 2.79 Å [cuboctahedron]", "Ir1": "8 V at 2.66 Å and 4 Ir at 2.79 Å [cuboctahedron]", "Ir2": "8 V (4 at 2.65 and 4 at 2.68 Å) and 4 Ir at 2.79 Å [cuboctahedron]", "Ir3": "4 Al at 2.59 Å, 4 V at 2.64 Å and 4 Ir at 2.79 Å [cuboctahedron]", "Al": "8 Ir at 2.59 Å and 4 Al at 2.79 Å [cuboctahedron]"}, "shortest_distances_of_other_pairs_Å": {"V–Al": 3.43}, "lowest_mixture_of_other_formulas": [{"formula": "VIr", "space_group": "Cmmm", "share_of_atoms": 0.8, "formation_energy_eV_per_atom": -0.605, "structure_is_from": "the Materials Project"}, {"formula": "IrAl", "space_group": "Pm-3m", "share_of_atoms": 0.2, "formation_energy_eV_per_atom": -1.037, "structure_is_from": "the Materials Project"}], "energy_above_that_mixture_meV_per_atom": 36}, "notes_on_the_results": {"notes": ["In its magnetic order, a distortion shifts atoms by up to 0.02 Å, which is averaged out in the structure that is given."]}, "run_times": {"relaxation_and_ground_state": ["The learned potential PET-OMat, first guess at the structure, which DFT may not use (10 atoms): 8 s on 4 vCPUs (AMD EPYC).", "r²SCAN single point, 10 runs (10 atoms): from 12 s (64 k-points, spin-polarised) to 2.3 min (400 k-points, spin-polarised, light settings) on 4 vCPUs, summing to 5.8 min.", "r²SCAN single point, 18 runs (spin-polarised): from 14 s (20 atoms, 196 k-points, light settings) to 81 s (40 atoms, 200 k-points) on 16 vCPUs (AMD EPYC), summing to 10 min.", "r²SCAN relaxation, 8 runs (spin-polarised): from 21 s (10 atoms, 507 k-points, 6 steps) to 3.9 min (40 atoms, 200 k-points, 6 steps) on 16 vCPUs (AMD EPYC), summing to 10 min.", "r²SCAN single point, 10 runs (20 atoms, spin-polarised, light settings): from 47 s to 5.9 min (both of those: 200 k-points) on 16 vCPUs (AMD EPYC), summing to 18 min.", "r²SCAN relaxation, with its SCF unconverged (20 atoms, 168 k-points, spin-polarised): 4.4 min on 16 vCPUs (AMD EPYC).", "r²SCAN relaxation (20 atoms, 168 k-points, spin-polarised, 5 steps): 26 min on 16 vCPUs (AMD EPYC).", "r²SCAN single point with band energies (40 atoms, 200 k-points, bands at 114 k-points, spin-polarised): 2.1 min on 16 vCPUs (AMD EPYC).", "r²SCAN single point with density of states (40 atoms, 32 k-points, 256-point k-mesh for the density of states, spin-polarised): 66 s on 16 vCPUs (AMD EPYC).", "r²SCAN+SOC single point with density of states (40 atoms, 32 k-points, 256-point k-mesh for the density of states): 6.4 min on 16 vCPUs (AMD EPYC).", "Together these used 21 vCPU-hours."]}}